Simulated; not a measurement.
{"formula": "TlSe2F9", "space_group": "P-1", "property": "relaxed structure and formation energy", "method": {"name": "r²SCAN+rVV10", "program": "our DFT code", "known_error": "On layered crystals in our tests, it missed measured formation enthalpies by 0.08 eV per atom and volumes by 1.9% on average; but in 131 F-rich crystals, r²SCAN+rVV10, mostly without a U, made every volume smaller than the measured one, by 6% on average. Its competing phases and elements may have used any of our builds. Put on one zero, their energies agreed within 0.13 meV per atom in nine of ten, but about one magnetic run in fifty ended in another state."}, "notes": ["The values with spin–orbit coupling rest on a further run, with no atom moved. All the others leave it out. In our tests on six compounds, our DFT code and VASP differed by 0.01 eV per atom on average in the coupling's effect on the formation energy.", "The hull is built from a list of measured and predicted phases of these elements, in the same method. Most of those were relaxed by a learned potential and then loosely by DFT, which in a few left the potential's cell as it was.", "Without spin–orbit coupling, which lowers free atoms of Tl, Pb, Bi and Po, the cohesive energy is too high.", "A label such as Se1 counts that element's sites, in the structure's order.", "The formation energy is relative to hcp Tl, trigonal Se and F₂ molecules.", "Our list of phases has no other structure of this formula, so none was compared.", "Without spin–orbit coupling, the gap in r²SCAN+rVV10 of a halide of Tl or Pb is typically about 10% too narrow."], "values": {"formation_energy_eV_per_atom": -1.877, "energy_above_hull_meV_per_atom": 0, "cohesive_energy_eV_per_atom": 3.19, "band_gap_eV": 4.47, "gap_is_direct": false, "least_direct_gap_eV": 4.53, "density_g_per_cm3": 4.86, "volume_Å3_per_atom": 15.17, "magnetic_order": "none", "formation_energy_with_spin_orbit_eV_per_atom": -1.858, "band_gap_with_spin_orbit_eV": 4.43, "least_direct_gap_with_spin_orbit_eV": 4.49, "dimensions_of_bonding": 2, "is_polar": false, "nearest_neighbours_Å": {"Se–F": 1.72, "Tl–F": 2.79}, "neighbours": {"Tl": "12 F at 2.79 to 3.21 Å", "Se1": "5 F (1 at 1.74, 2 at 1.83 and 2 at 1.90 Å)", "Se2": "4 F (2 at 1.72, 1 at 1.80 and 1 at 1.86 Å)", "F1, F5 and F9": "1 Se at 1.72 to 1.90 Å and 1 Tl at 2.86 to 2.93 Å (Se–F–Tl 103 to 135°)", "F2, F4 and F8": "1 Se at 1.72 to 1.86 Å and 2 Tl at 2.79 to 3.14 Å", "F3 and F7": "1 Se at 1.80 to 1.83 Å", "F6": "1 Se at 1.90 Å and 3 Tl (1 at 2.80, 1 at 2.91 and 1 at 3.21 Å)"}, "lowest_mixture_of_other_formulas": [{"formula": "TlSeF5", "space_group": "Pnma", "share_of_atoms": 0.583, "formation_energy_eV_per_atom": -1.906, "structure_is_by_analogy": true}, {"formula": "SeF4", "space_group": "P2_12_12_1", "share_of_atoms": 0.417, "formation_energy_eV_per_atom": -1.834, "structure_is_from": "the Materials Project"}], "energy_above_that_mixture_meV_per_atom": -1}, "structure": {"cell": {"a": 4.573, "b": 8.978, "c": 9.338, "alpha": 106.43, "beta": 91.39, "gamma": 97.23}, "sites": [["Tl", "2i", 0.1646, 0.2804, 0.0355], ["Se", "2i", 0.0973, 0.3952, 0.6711], ["Se", "2i", 0.3939, 0.9547, 0.6959], ["F", "2i", 0.0935, 0.4427, 0.3441], ["F", "2i", 0.1262, 0.9417, 0.8406], ["F", "2i", 0.1755, 0.7383, 0.4686], ["F", "2i", 0.1704, 0.6281, 0.2048], ["F", "2i", 0.227, 0.2227, 0.7213], ["F", "2i", 0.2981, 0.5306, 0.8502], ["F", "2i", 0.2831, 0.0402, 0.4093], ["F", "2i", 0.3888, 0.9197, 0.1543], ["F", "2i", 0.4966, 0.7874, 0.725]], "relaxed_in": "r²SCAN+rVV10", "before_relaxation": {"source": "a guess, made by putting other elements into another crystal's structure, and relaxing or resizing it with learned potentials", "space_group": "P-1", "cell": {"a": 4.873, "b": 9.2, "c": 9.485, "alpha": 107.25, "beta": 92.61, "gamma": 97.1}, "sites": [["Tl", "2i", 0.164, 0.2803, 0.0407], ["Se", "2i", 0.1008, 0.3892, 0.6767], ["Se", "2i", 0.3778, 0.9621, 0.7028], ["F", "2i", 0.0807, 0.457, 0.3452], ["F", "2i", 0.115, 0.9515, 0.8382], ["F", "2i", 0.1278, 0.7491, 0.4753], ["F", "2i", 0.1645, 0.6407, 0.2142], ["F", "2i", 0.2333, 0.225, 0.7352], ["F", "2i", 0.2687, 0.5286, 0.8609], ["F", "2i", 0.3161, 0.0345, 0.3954], ["F", "2i", 0.4159, 0.919, 0.1425], ["F", "2i", 0.4685, 0.7973, 0.7328]]}}, "notes_on_the_results": {"notes": ["DFT reaches this structure both by itself and after a learned potential has taken the relaxation's first steps. No distortion of lower symmetry was looked for, except any that an order of spins or orbitals brings, so the crystal may be unstable against one.", "Through its 12 F, Tl shares faces with 1 Tl and 2 Se, edges with 4 Tl and 1 Se, and corners with 4 Se. Through its 5 F, Se1 shares faces with 2 Tl, and a corner with 1 Tl. Through its 4 F, Se2 shares an edge with 1 Tl, and corners with 3 Tl.", "The strongest bonds, judged by their lengths, form layers, and the shortest contact between those is Se–F at 2.52 Å.", "No moments survive from a start with parallel spins.", "The band gap is indirect, from a point near k = (0.13, −0.5, 0.52) to the zone-boundary point k = (0.5, −0.5, 0). The least direct gap lies at a point near k = (0.27, −0.6, 0.4). Here k is in the reciprocal axes of the conventional cell."]}, "run_times": {"relaxation_and_ground_state": ["The learned potential PET-MAD, first guess at the structure, which DFT may not use (24 atoms): 19 s on 4 vCPUs (AMD EPYC).", "Our DFT code, r²SCAN+rVV10 single point, 2 runs (24 atoms, spin-polarised): 5 s (24 k-points) and 14 s (30 k-points) on 16 vCPUs.", "Our DFT code, r²SCAN+rVV10 single point (24 atoms, 20 k-points): 16 s on 4 vCPUs (Intel Xeon).", "Our DFT code, r²SCAN+rVV10 relaxation, 4 runs (24 atoms): from 6 s (20 k-points, 5 steps) to 44 s (30 k-points, 12 steps) on 16 vCPUs, summing to 1.7 min.", "Our DFT code, r²SCAN+rVV10 single point with band energies, 2 runs (24 atoms, 36 k-points): 35 s (bands at 110 k-points) and 40 s (bands at 105 k-points) on 16 vCPUs (Intel Xeon).", "Our DFT code, r²SCAN+rVV10+SOC single point with band energies (24 atoms, 20 k-points, bands at 17 k-points): 39 s on 16 vCPUs (Intel Xeon).", "Together these used 64 vCPU-minutes."]}}